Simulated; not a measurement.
{"material": "P6₃/mmc Pt₂B(0001) on P6₃/mcm Ta₅N₆(0001)", "family": "joints between two conductors", "design": {"substrate": "Ta5N6", "film": "Pt2B", "fit": 1}, "method": "One abrupt interface between two stoichiometric slabs in vacuum, at 0 K, with the film strained to the substrate. Indices are on the axes of each space group's standard setting. Each crystal was relaxed beforehand in r²SCAN+rVV10 in VASP. The learned potential PET-MAD ranked its faces and endings, and with D3 chose the arrangement, and but for magnetic metals and some other magnets set the film's thinning and inner displacements and each slab's far face, which DFT holds as they are. r²SCAN+rVV10 in our DFT code (PAW, 480 eV, dipole correction) relaxed up to 6 Å on each side of the interface, and the same atoms of each slab alone, for up to three pairs of endings. The values are those of the pair with the highest work of separation less the cost of its two cuts, which is the potential's less what the bare slabs gain in DFT.", "check_against_measurements": {"summary": "The works were compared with published values for 30 pairs. The 6 pairs of solid elements, whose values rest on estimated surface energies, were 0.27 J/m² off (root mean square), but the 24 of a metal on a carbide, nitride or boride, mostly measured as liquid drops and then raised by 28% (the median by which the solid metals' calculated surface energies exceed their liquids' measured surface tensions), were 1.3 J/m² too high on average, and their differences hardly beat predicting none (1.15 against 1.26 J/m²). The work functions of 41 faces, nearly all of elements, were 0.31 eV off, and 0.11 eV too low on average. Works between other compounds, and the distance, are unchecked. About a fifth of the library was added after this comparison: most of its magnets, ordered alloys and semimetals, every crystal of over 24 atoms, and those with Pr, Nd or a noble gas.", "properties": {"work of separation": {"bar": "missed, with an error in a change of 1.18 J/m², against a bar of 0.45 and 1.44 for predicting no change", "least_change_taken_as_resolved": "1.45 J/m²"}, "contact potential": {"bar": "missed, with an error in a change of 0.41 eV, against a bar of 0.30 and 0.82 for predicting no change", "least_change_taken_as_resolved": "0.45 eV"}}}, "warnings": ["Nothing tests how far the two crystals would react in time, or whether this interface could be grown. Other faces, endings or oxygen contents can give very different values."], "substrate": {"formula": "Ta5N6", "space_group": "P6_3/mcm", "lattice_lengths_A": [5.175, 5.175, 10.404], "face": "(0001)", "cells_in_the_ending": 1, "outer_planes_before_relaxing": "Ta, N₃ at 1.3 Å, Ta₃ at 2.6 Å (the cut goes through a plane of Ta₂, and leaves it partly filled, with Ta)", "on_the_relaxed_bare_face": "each element's outermost atom lies at a depth of 0.0 Å for Ta and 0.9 Å for N", "bare_work_function_eV": 3.98}, "film": {"formula": "Pt2B", "space_group": "P6_3/mmc", "lattice_lengths_A": [2.923, 2.923, 10.326], "face": "(0001)", "cells_in_the_ending": 1, "outer_planes_before_relaxing": "Pt, B at 1.4 Å, Pt at 2.8 Å", "on_the_relaxed_bare_face": "each element's outermost atom lies at a depth of 0.0 Å for Pt and 1.3 Å for B", "note": "The lattice lengths are the unstrained crystal's, and the bare levels the strained film's.", "bare_work_function_eV": 5.37}, "fit": "3 cells of Pt₂B(0001) on 1 of Ta₅N₆(0001), with [1-100] along [11-20], in 23.2 Å² and 60 atoms; the film is strained by +2.2% and +2.2% in the plane and −1.8% along its normal", "values": {"work_of_separation_J_per_m2": 3.39, "shortest_distance_across_A": 2.79, "contact_potential_eV": 1.4}, "standard_errors": {}, "definitions": {"work_of_separation_J_per_m2": "The energy to part the interface into two relaxed slabs, with the film still strained.", "shortest_distance_across_A": "The shortest distance between an atom of the substrate and one of the film.", "contact_potential_eV": "The film's work function less the substrate's, on the bare faces that join."}, "search": ["the learned potential PET-MAD, with D3's dispersion, relaxed 32 placings, and has a work of separation of 3.27 J/m² for this one", "Ta₅N₆ ends, before relaxing and in one cell of its face, in Ta, N₃ at 1.3 Å, Ta₃ at 2.6 Å (the cut goes through a plane of Ta₂, and leaves it partly filled, with Ta)", "Pt₂B ends, before relaxing and in one cell of its face, in Pt, B at 1.4 Å, Pt at 2.8 Å"], "other_endings": [], "bonding": "shortest distance across 2.79 Å (Pt–Ta, the film's atom first); contacts within 1.17 times their covalent radii and 0.7 Å of both atoms' shortest: Pt–Ta 12.9 per nm² at 2.79–2.82 Å", "structure": {"cell_A": [[5.175, 0.0, 0.0], [-2.587, 4.482, 0.0], [0.0, 0.0, 43.2]], "symbols": "Ta N N N Ta Ta Ta N N N Ta Ta N N N Ta Ta Ta N N N Ta Ta N N N Ta Ta Ta N N N Ta Pt B Pt Pt B Pt Pt B Pt Pt B Pt Pt B Pt Pt B Pt Pt B Pt Pt B Pt Pt B Pt", "substrate_atoms": 33, "positions_from_the_learned_potential_A": [[2.59, 1.49, 6.51], [4.26, 1.5, 7.42], [1.75, 2.93, 7.42], [1.76, 0.04, 7.43], [-1.71, 3.04, 8.78], [0.9, 4.44, 8.78], [0.81, 1.48, 8.77], [1.75, 0.01, 10.1], [4.29, 1.5, 10.1], [1.73, 2.96, 10.1], [-0.0, 2.98, 11.35], [2.59, 1.49, 11.36], [3.41, 0.0, 12.64], [-1.71, 2.96, 12.64], [0.88, 1.53, 12.64], [-0.84, 1.45, 13.98], [1.68, 0.0, 13.98], [1.75, 3.03, 13.98], [-1.71, 2.96, 15.32], [0.88, 1.53, 15.32], [3.41, 0.0, 15.32], [2.59, 1.49, 16.6], [-0.0, 2.99, 16.61], [4.29, 1.51, 17.83], [1.72, 2.96, 17.83], [1.74, 0.01, 17.84], [-1.72, 3.04, 19.18], [0.9, 4.44, 19.18], [0.81, 1.48, 19.18], [1.77, 0.06, 20.48], [4.23, 1.5, 20.48], [1.75, 2.91, 20.48], [2.58, 1.49, 21.56], [1.71, 3.02, 36.69], [2.58, 1.52, 35.4], [1.72, 3.01, 33.97], [2.58, 1.52, 31.64], [1.72, 3.01, 30.29], [2.58, 1.52, 28.93], [1.7, 3.03, 26.61], [2.58, 1.51, 25.3], [1.76, 2.92, 23.86], [1.71, 0.03, 36.69], [-0.01, 3.02, 35.4], [1.72, 0.02, 33.97], [-0.01, 3.01, 31.64], [1.72, 0.02, 30.29], [-0.01, 3.01, 28.93], [-0.89, 4.47, 26.61], [-0.01, 3.0, 25.2], [1.76, 0.08, 23.86], [4.29, 1.52, 36.69], [-0.01, 0.03, 35.4], [-0.87, 1.52, 33.97], [-0.01, 0.02, 31.64], [-0.87, 1.52, 30.29], [-0.01, 0.02, 28.93], [-0.84, 1.51, 26.61], [5.17, 0.01, 25.21], [4.22, 1.5, 23.86]], "relaxed_positions_A": [[2.59, 1.49, 6.51], [4.26, 1.5, 7.42], [1.75, 2.93, 7.42], [1.76, 0.04, 7.43], [-1.71, 3.04, 8.78], [0.9, 4.44, 8.78], [0.81, 1.48, 8.77], [1.75, 0.01, 10.1], [4.29, 1.5, 10.1], [1.73, 2.96, 10.1], [-0.0, 2.98, 11.35], [2.59, 1.49, 11.36], [3.41, 0.0, 12.64], [-1.71, 2.96, 12.64], [0.88, 1.53, 12.64], [-0.84, 1.45, 13.98], [1.68, 0.0, 13.98], [1.75, 3.03, 13.98], [-1.71, 2.96, 15.32], [0.88, 1.53, 15.32], [3.41, 0.0, 15.32], [2.59, 1.5, 16.65], [0.0, 2.99, 16.57], [4.3, 1.51, 17.79], [1.72, 2.98, 17.79], [1.74, 0.01, 17.79], [-1.71, 3.06, 19.14], [0.91, 4.44, 19.14], [0.8, 1.47, 19.14], [1.78, 0.06, 20.42], [4.23, 1.51, 20.42], [1.75, 2.91, 20.42], [2.59, 1.49, 21.52], [1.72, 3.02, 36.63], [2.59, 1.53, 35.34], [1.73, 3.02, 33.91], [2.59, 1.52, 31.58], [1.73, 3.02, 30.23], [2.59, 1.52, 28.87], [1.7, 3.05, 26.54], [2.59, 1.52, 25.28], [1.76, 2.94, 23.79], [1.72, 0.04, 36.63], [0.0, 3.02, 35.34], [1.73, 0.03, 33.91], [0.01, 3.02, 31.58], [1.73, 0.03, 30.23], [0.01, 3.02, 28.87], [-0.89, 4.46, 26.54], [-0.0, 3.01, 25.12], [1.78, 0.12, 23.81], [4.31, 1.53, 36.63], [0.0, 0.04, 35.34], [-0.86, 1.52, 33.91], [0.01, 0.03, 31.58], [-0.86, 1.52, 30.23], [0.01, 0.03, 28.87], [-0.81, 1.51, 26.53], [5.18, 0.02, 25.12], [4.24, 1.51, 23.79]], "largest_force_eV_per_A": 0.069}, "run_times": ["structure search with the learned potential PET-MAD and D3 (60 atoms): 99 s on 16 vCPUs (AMD EPYC).", "r²SCAN+rVV10 relaxation of a slab in our DFT code, 2 runs (27 to 60 atoms): 44 to 164 s each on 16 vCPUs (AMD EPYC).", "r²SCAN+rVV10 single point of a slab in our DFT code, 2 runs (27 to 60 atoms): 34 to 105 s each on 16 vCPUs (AMD EPYC).", "r²SCAN+rVV10 relaxation of a slab in our DFT code (33 atoms): 114 s on 16 vCPUs (AMD EPYC).", "r²SCAN+rVV10 single point of a slab in our DFT code (33 atoms): 89 s on 16 vCPUs (AMD EPYC)."]}